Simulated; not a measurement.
{"formula": "VOCl", "space_group": "Pmmn", "property": "each d shell's own U and V, and the gap and moments with them", "method": {"name": "linear response for U and V in r²SCAN, starting from the crystal as relaxed in r²SCAN+U+rVV10 (U = 1 eV on V)", "program": "dft", "settings": {"element": "V"}, "run_in": "r²SCAN+U+V", "as_run": ["The DFT code calculated U and V by linear response in r²SCAN, from small finite shifts of the levels, in the ground state's magnetic order and with no atom moved, and repeated that until they were self-consistent."], "by_quantity": ["band gap, spin moment of V: r²SCAN with its own U and V"], "in_general": "U, the repulsion within a d shell, and V, that with the ligands' p shells, come from their occupations' response to shifted levels, self-consistently in r²SCAN, on the ground state's structure and magnetic order. A U belongs to its functional and orbitals, here the 2+ ions'. Gaps missed measured ones by 0.4 eV on average in chlorides, bromides and chalcogenides, and 1 in oxides. MnF₂'s is over 3 eV too narrow. The DFT code calculates the states, their responses and each U and V. Our own scripts take means, gaps and orbitals' shares from its outputs, and the middle of any V that it gives only as a range.", "caveats": ["U and V are calculated, but the orbitals on which they act were chosen here partly for giving gaps nearer to some measured ones, perhaps including this crystal's."]}, "notes": ["The DFT code calculated U and V by linear response in r²SCAN, from small finite shifts of the levels, in the ground state's magnetic order and with no atom moved, and repeated that until they were self-consistent."], "structure": {"origin_choice": 2, "cell": {"a": 3.31, "b": 3.753, "c": 7.917}, "sites": [["V", "2a", 0.25, 0.25, 0.1166], ["O", "2b", 0.25, 0.75, 0.0457], ["Cl", "2b", 0.25, 0.75, 0.6687]], "relaxed_in": "r²SCAN+U+rVV10 (U = 1 eV on V)", "starting_structure": "a measured one from the Crystallography Open Database"}, "values": {"mean_U_by_linear_response_in_r²SCAN_in_eV": 5.21, "mean_V_to_the_ligands_by_linear_response_in_r²SCAN_in_eV": 0.74, "band_gap_by_r²SCAN+U+V_in_eV": 3.97, "band_gap_by_r²SCAN+U_with_its_own_U_and_no_V_in_eV": 3.84, "largest_moment_of_an_atom_by_r²SCAN+U+V_in_μB": 1.56}, "notes_on_the_results": {"notes": ["U: V 5.21 eV. V: V–Cl 0.42 eV at 2.37 Å; V–O 1.03 eV at 1.96 Å and 0.78 eV at 2.09 Å.", "Even in the doubled cell that was used, the shifted atom repeats every 10.0 Å, so U and V may not have fully converged.", "Raising the d levels of one V atom drives electrons out of its shell at 0.197 per eV with the potential held, and at 0.0996 once the other electrons have responded. U is roughly the difference of those two rates' reciprocals.", "Occupations of the natural d orbitals, out of 1: V, 3.06 electrons, majority 0.99 × 2, 0.22 × 2, 0.11 and minority 0.18 × 2, 0.08, 0.05 × 2.", "Band gap: U and V give 3.97 eV, the same U alone gives 3.84 eV, and plain r²SCAN gives 0.89 eV.", "Moments within atomic spheres, with U and V, with the same U alone and with neither, in turn: V 1.56, 1.56 and 1.49 μB.", "Within 0.3 eV of the k-mesh's band edges, the valence band is 45% Cl p, 27% O p and 26% V d, and the conduction band 91% V d and 3% O p. Here d is counted on the 2+ ions' orbitals."]}, "run_times": {"this_calculation": ["r²SCAN+U+V self-consistent Hubbard parameters by finite-difference linear response in the cell and a supercell, with ground states and bands (96 atoms, 2 k-points, spin-polarised): 43 min on 32 vCPUs (Intel Xeon)."]}}